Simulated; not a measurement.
{"formula": "YFe2O4", "space_group": "C2/m", "property": "plasma frequency and Fermi velocity", "method": {"name": "r²SCAN+U (U = 2.5 eV on Fe)", "program": "The DFT code and BoltzTraP2 26.3.1", "known_error": "In our tests on 28 metals, its plasma frequencies missed the measured ones by 13% in the median and were mostly too high, most of all in the magnets Fe and FeSn, at 1.7 and 2.6 times the measured."}, "notes": ["BoltzTraP2 interpolated the bands from 946 irreducible k-points. The sums over the Fermi surface are at 300 K, without spin–orbit coupling. The plasma frequency is Drude's, unscreened. All electrons are taken to have one mean free path λ, which isn't calculated. Correlations that make electrons heavier are left out.", "These figures depend on the U, and this method can leave a real Mott insulator metallic.", "These are the figures of the magnetic order that is given, and can change much with that order.", "The remaining notes are on the crystal's structure and ground state.", "A real form can lie above another if it is made at high pressure or temperature. DFT can also misrank two forms, as r²SCAN puts rutile above anatase, and hcp Co above bcc.", "r²SCAN+U can choose the wrong magnetic order, or give one to a crystal that really has none.", "With a U, an order of the d orbitals can distort a crystal far more than it really does."], "caution": "Some of these results are doubtful; see the notes after them.", "values": {"plasma_frequency_eV": 1.76, "rms_fermi_velocity_1e5_m_per_s": 3.04, "resistivity_times_mean_free_path_1e-16_ohm_m2": 48.3, "lowest_plasma_frequency_eV": 0.03, "highest_plasma_frequency_eV": 3.02, "resistivity_times_mean_free_path_along_best_axis_1e-16_ohm_m2": 16.4, "resistivity_times_mean_free_path_along_worst_axis_1e-16_ohm_m2": null}, "structure": {"cell": {"a": 6.093, "b": 3.51, "c": 8.499, "beta": 103.59}, "sites": [["Y", "2a", 0, 0, 0], ["Fe", "4i", 0.2144, 0, 0.6389], ["O", "4i", 0.129, 0, 0.3845], ["O", "4i", 0.2923, 0, 0.8749]], "relaxed_in": "r²SCAN+U (U = 2.5 eV on Fe)", "starting_structure": "a calculated one from the Materials Project"}, "ground_state": {"method": "r²SCAN+U", "program": "dft", "energy_above_hull_meV_per_atom": 62, "magnetic_order": "antiferromagnetic"}, "notes_on_the_results": {"notes": ["The plasma frequency is 3.02 eV along b, 0.39 along a and 0.03 normal to the ab plane, with a root mean square of 1.76.", "The resistivity times λ is 16.4 × 10⁻¹⁶ Ω m² along b, 953 along a and over 100000 normal to the ab plane, with a harmonic mean of 48.3. A product of over 999 isn't given as a value, since it is only rough, and the k-mesh's noise can make it far too low.", "A plasma frequency under 0.2 eV may be mostly the k-mesh's noise.", "Its free electrons move almost only along one direction. Such a metal often opens a gap by a Peierls distortion, which needs a larger cell or less symmetry than the relaxation allows.", "The remaining notes are on the crystal's structure and ground state.", "The crystal's structure is within 0.1 Å of space group R-3m.", "The crystal's relaxation began in space group R-3m with 7 atoms in the primitive cell, and didn't keep that symmetry.", "Another structure of this formula, one from the Materials Project in space group P2_1/m, lies 27 meV per atom below the crystal.", "The lowest calculated mixture of competing phases rests on the fitted energy of Fe, with which that metal's compounds are usually off by 0.1 eV for each of its atoms, and seldom by over 0.3. Alloys and other metal-rich compounds of Fe are left out in r²SCAN+U, and one of them might lower the mixture.", "The crystal comes out as a metal with its U, which suits insulators: a U favours moments, and an order of charges or orbitals that would open a gap can be missed."]}, "run_times": {"this_property": ["r²SCAN+U single point with band energies, 5 runs (14 atoms, 576 k-points, spin-polarised): from 57 s (bands at 128 k-points) to 2.8 min (bands at 321 k-points) on 16 vCPUs, summing to 9.6 min.", "BoltzTraP2, band interpolation and Boltzmann transport, 3 runs (14 atoms, 4 bands): from 2 s (128 irreducible k-points) to 5 s (946 irreducible k-points) on 4 vCPUs (Intel Xeon), summing to 9 s.", "Together these used 2.6 vCPU-hours."]}}